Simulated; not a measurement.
{"formula": "ScCoSn", "space_group": "P4/nmm", "property": "plasma frequency and Fermi velocity", "method": {"name": "r²SCAN", "program": "The DFT code and BoltzTraP2 26.3.1", "known_error": "In our tests on 28 metals, its plasma frequencies missed the measured ones by 13% in the median and were mostly too high, most of all in the magnets Fe and FeSn, at 1.7 and 2.6 times the measured."}, "notes": ["BoltzTraP2 interpolated the bands from 1129 irreducible k-points. The sums over the Fermi surface are at 300 K, without spin–orbit coupling, averaged over magnetic domains. The plasma frequency is Drude's, unscreened. All electrons are taken to have one mean free path λ, which isn't calculated. Correlations that make electrons heavier are left out.", "These are the figures of the magnetic order that is given, and can change much with that order.", "The remaining notes are on the crystal's structure and ground state.", "r²SCAN puts the magnetic metals Cr, Fe and Co too low in energy beside many of their compounds, so one that has been made can seem unstable, most of all where that element is among its competing phases.", "r²SCAN can give a metal moments that are too large, or that the real one lacks, and can choose the wrong order."], "caution": "The crystal's structure or ground state is in some doubt; see the notes after the results.", "values": {"plasma_frequency_eV": 2.57, "rms_fermi_velocity_1e5_m_per_s": 3.01, "resistivity_times_mean_free_path_1e-16_ohm_m2": 25.4, "lowest_plasma_frequency_eV": 2.06, "highest_plasma_frequency_eV": 2.79, "resistivity_times_mean_free_path_along_best_axis_1e-16_ohm_m2": 21.0, "resistivity_times_mean_free_path_along_worst_axis_1e-16_ohm_m2": 43.2}, "structure": {"origin_choice": 2, "cell": {"a": 4.263, "c": 6.36}, "sites": [["Sc", "2c", 0.25, 0.25, 0.2721], ["Co", "2a", 0.75, 0.25, 0], ["Sn", "2c", 0.25, 0.25, 0.7575]], "relaxed_in": "r²SCAN", "starting_structure": "a calculated one from the Alexandria database"}, "ground_state": {"method": "r²SCAN", "program": "dft", "energy_above_hull_meV_per_atom": 15, "magnetic_order": "antiferromagnetic"}, "notes_on_the_results": {"notes": ["The plasma frequency is 2.79 eV in the ab plane and 2.06 along c, with a root mean square of 2.57. On their own k-mesh, these sums have 0.53 states per eV and atom at the Fermi level.", "The resistivity times λ is 21.0 × 10⁻¹⁶ Ω m² in the ab plane and 43.2 along c, with a harmonic mean of 25.4.", "The remaining notes are on the crystal's structure and ground state.", "In its magnetic order, a distortion strains the crystal by up to 0.9%, which is averaged out in the structure that is given."]}, "run_times": {"this_property": ["r²SCAN single point with band energies, 8 runs (12 atoms, 432 k-points, spin-polarised): from 26 s (bands at 65 k-points) to 90 s (bands at 320 k-points) on 16 vCPUs (Intel Xeon), summing to 8.0 min.", "BoltzTraP2, band interpolation and Boltzmann transport, 4 runs (12 atoms): from 5 s (12 bands, 166 irreducible k-points) to 10 s (12 bands, 1,129 irreducible k-points) on 4 vCPUs (Intel Xeon), summing to 27 s.", "Together these used 2.2 vCPU-hours."]}}